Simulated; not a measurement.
{"formula": "CuPdSbS3", "space_group": "P2_12_12_1", "property": "point defect", "of": {"defect": "interstitial H"}, "method": {"name": "r²SCAN supercell at one k-point, searched from several starting structures in PBEsol, corrected for its size, and set against HSE06's band edges", "program": "VASP 6.6.1, with our DFT code for the band edges and the permittivity, and pydefect 0.10.1 for the correction", "known_error": "Hydrogen's levels were 0.07 eV from measured ones on average in eight semiconductors; formation energies were 0.5 eV off for Schottky and Frenkel pairs, nearly all in halides, and a like calculation of neutral oxygen vacancies was 0.8 eV off."}, "notes": ["Charges from +1 to −1 were calculated, in a supercell of 96 atoms whose images lie 12.6 Å apart. There, at one mean-value k-point, away from Γ, VASP relaxed twelve defect structures with PBEsol, and then, with r²SCAN, the best at each charge that the defect held. A relaxation stops, often at its first step in the second functional, once it is predicted to gain under 4 meV more in the first or 8 meV in the second, and that gain is counted. One that runs out of steps may have up to 50 meV left. The size correction (after Kumagai and Oba) uses a static permittivity of 20 to 29 by axis.", "H₂ is taken as no richer than at 1000 K and 1 bar, and all else is at 0 K. Steam and hydrogen's other gaseous compounds are counted only as solids at 0 K, so in a crystal that hydrogen reduces easily the true formation energy is higher.", "Only its likeliest places were calculated, so a lower one may have been missed. Only the nearest neighbours are listed, so longer bonds may be left out.", "The remaining notes are on the crystal's structure and ground state.", "r²SCAN puts Cu's and Ag's filled d levels too high, so such a compound's gap is typically 0.6 to 1.1 eV too narrow, and can close."], "values": {"host_band_gap_eV": 1.34, "stable_charges": [1, -1], "transition_levels": [{"charges": "+1/-1", "above_valence_band_eV": 1.0, "below_conduction_band_eV": 0.35}], "formation_energy_with_fermi_level_at_valence_band_top_eV": {"+1": 0.64, "0": 1.82, "-1": 2.63}, "formation_energy_with_fermi_level_in_mid_gap_eV": 1.31, "growth_for_these_energies": {"favours_the_defect": "most", "chemical_potentials_from_elements_at_0_K_eV": {"H": -0.71}, "in_equilibrium_with": ["H₂ gas at 1000 K and 1 bar"]}, "capture_of_a_carrier": {"charge_before": -1, "captures": "hole", "zero_phonon_line_eV": 0.81, "relaxation_energy_eV": 0.18, "mean_phonon_energy_meV": 58, "huang_rhys_factor": null, "classical_barrier_to_nonradiative_capture_eV": 0.57, "emission_peak_if_radiative_eV": 0.64, "emission_width_at_300_K_eV": 0.27}}, "structure": {"cell": {"a": 5.013, "b": 7.557, "c": 12.714}, "sites": [["Cu", "4a", 0.0266, 0.1184, 0.4361], ["Pd", "4a", 0.0059, 0.6303, 0.7508], ["Sb", "4a", 0.0417, 0.1241, 0.1278], ["S", "4a", 0.2203, 0.1284, 0.9134], ["S", "4a", 0.2284, 0.6295, 0.9161], ["S", "4a", 0.2491, 0.379, 0.7054]], "relaxed_in": "r²SCAN", "starting_structure": "a calculated one from the Open Quantum Materials Database"}, "ground_state": {"method": "r²SCAN", "program": "our DFT code", "energy_above_hull_meV_per_atom": 0, "magnetic_order": "none"}, "notes_on_the_results": {"notes": ["Aligned by the mean electrostatic potential, HSE06's valence-band top lies 0.50 eV below r²SCAN's, and its conduction-band bottom 0.15 eV above r²SCAN's, whose gap is 0.70 eV with the supercell's settings. These values leave out spin–orbit coupling, which narrows the ground state's gap by 0.03 eV. Unless it is said below, a deep level stays put while those edges move, so its depth changes by that edge's shift.", "The level (+1/−1) takes more than one electron at once (negative U), and there the charge 0 lies 0.18 eV higher.", "At a charge of +1, it has 1 S at 1.39 Å, and one Cu atom has moved 0.8 Å away from it. At a charge of −1, it has 1 Pd at 1.83 Å and 1 Sb at 1.84 Å.", "At a charge of −1 the defect can capture a hole from the valence-band top, which frees 0.81 eV. The atoms then move, by 2.7 amu^½ Å in mass-weighted distance, and give 0.18 eV to phonons, so the emission peaks at 0.64 eV. Of that relaxation, 0.02 eV is the correction for the cell's size, mostly for the ions' polarisation beyond it. The motion and its forces are only those within the cell. By the forces that set off that motion, the phonons' mean energy is 58 meV, and so the Huang–Rhys factor is 3.1. That makes the band 0.24 eV wide at half its height in the cold, and 0.27 eV at 300 K. The two states' parabolas cross 0.57 eV up, which is the classical barrier to capture without light. Any error in HSE06's gap passes into these energies. This capture is at the level (0/−1), 0.81 eV above the valence-band top and 0.53 eV below the conduction-band bottom. That isn't among the levels above, since the state at a charge of 0 misses being stable by 0.18 eV where it comes nearest. In that state, with one unpaired electron and 44% of the atoms' spin on one Pd, one S and one Sb, it has 1 Pd at 1.70 Å and 1 Sb at 1.92 Å. Stiff modes rule the phonons' mean energy, and far softer ones the atoms' motion, so that Huang–Rhys factor can't be trusted. In our tests in GaN, this method's emission peaks were 0.15 to 0.9 eV too low."]}, "run_times": {"this_property": ["Our DFT code, r²SCAN single point (24 atoms, 24 k-points): 25 s on 4 vCPUs (Intel Xeon 6975P-C).", "Our DFT code, HSE06 single point with band energies (24 atoms, 54 k-points, bands at 3 k-points): 5.2 min on 32 vCPUs (Intel Xeon).", "Our DFT code, r²SCAN single point with band energies (24 atoms, 48 k-points, bands at 4 k-points): 47 s on 4 vCPUs (Intel Xeon).", "Our DFT code, r²SCAN DFPT Γ-point phonons, permittivity and Born charges with their ground state (24 atoms, 96 k-points, further k-points of its own for the field's response): 9.1 min on 16 vCPUs (Intel Xeon).", "pydefect, finite-size charge corrections, 13 runs: 2 to 3 s each on 4 vCPUs, summing to 28 s.", "Its runs, timed or not, include those on the perfect crystal, and any on an element, but not those behind its hull of competing phases."]}}